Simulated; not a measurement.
{"formula": "BaRuCl6", "space_group": "C2/c", "property": "phonon spectrum", "method": {"name": "harmonic phonons by finite displacements in r²SCAN+rVV10", "program": "The DFT code for the forces and phonopy 4.13 for the interpolation, with our own scripts for the force constants and sums", "known_error": "In our tests of r²SCAN on magnetic insulators, mostly with a U, the highest optical frequency at Γ, without any longitudinal shift, was typically 1% from the measured one and at worst 35% (17 crystals), and the entropy, which lacks the spins' part, up to 22% too low (4)."}, "notes": ["The force constants are from frozen waves at 6 distinct wavevectors, on a superlattice that is at least 12 Å across.", "The LO–TO splitting is from Born charges and ε∞ found by perturbation theory with PBEsol+U, on the crystal as relaxed in PBEsol+U, with a U of 3.5 eV on Ru, so the longitudinal modes and the highest frequency are less sure than the rest.", "The optical frequencies at Γ are without the shift of the longitudinal modes.", "The sums over the modes are given whether or not the crystal survives to each temperature, and leave out anharmonicity, thermal expansion and the spins' part.", "An instability between the calculated wavevectors could be missed, as could a weak one to a uniform strain.", "The Debye temperature is that of a Debye spectrum with the same mean frequency, and can lie far from the usual one, which rests on the sound waves.", "The dispersion's lines are in the reciprocal axes of the conventional cell, and run from Γ up to the wave that doubles the primitive cell. A point with * is interpolated, which is least sure for the lowest branches, and can make a real mode imaginary. At ζ = 0 the longitudinal modes have their shift for that direction.", "Wavevectors q are in the reciprocal axes of the conventional cell.", "The remaining notes are on the crystal's structure and ground state.", "Without a U, the gap in r²SCAN+rVV10 of a compound with moments on an open d shell can be several times too narrow.", "r²SCAN+rVV10 can choose the wrong magnetic order, or give one to a crystal that really has none."], "caution": "The crystal's structure or ground state is in some doubt; see the notes after the results.", "structure": {"cell": {"a": 9.469, "b": 8.425, "c": 10.656, "beta": 93.96}, "sites": [["Ba", "4e", 0, 0.5174, 0.25], ["Ru", "4c", 0.25, 0.25, 0], ["Cl", "8f", 0.0246, 0.1795, 0.9282], ["Cl", "8f", 0.186, 0.4802, 0.5075], ["Cl", "8f", 0.1932, 0.2096, 0.2102]], "relaxed_in": "r²SCAN+rVV10", "starting_structure": "a calculated one from the Alexandria database"}, "values": {"has_imaginary_modes": false, "highest_frequency_cm-1": 358, "optical_frequencies_at_gamma_cm-1": [39, 42, 49, 49, 64, 65, 67, 75, 94, 97, 101, 105, 119, 125, 125, 126, 127, 144, 146, 151, 156, 172, 174, 182, 183, 185, 186, 196, 198, 208, 209, 210, 212, 268, 273, 281, 286, 306, 312, 313, 318, 332, 334, 336, 345], "highest_longitudinal_frequency_at_gamma_cm-1": 357, "frequencies_at_zone_boundary_cm-1": {"q = (0, 0, 1/2)": [20, 20, 29, 29, 48, 48, 58, 58, 67, 67, 78, 78, 104, 104, 114, 114, 126, 126, 127, 127, 146, 146, 154, 154, 174, 174, 181, 181, 186, 186, 198, 198, 208, 208, 212, 212, 270, 270, 283, 283, 312, 312, 322, 322, 335, 335, 343, 343], "q = (1/2, 1/2, 0)": [28, 39, 40, 46, 47, 54, 56, 58, 67, 76, 80, 86, 98, 104, 111, 115, 119, 119, 126, 129, 147, 147, 159, 167, 171, 172, 181, 182, 186, 190, 193, 200, 203, 206, 210, 214, 269, 273, 283, 286, 312, 312, 315, 319, 332, 334, 346, 356], "q = (1/2, 1/2, 1/2)": [30, 34, 44, 47, 47, 51, 58, 60, 70, 76, 82, 85, 92, 103, 110, 115, 119, 122, 126, 128, 146, 148, 159, 167, 170, 174, 183, 183, 184, 188, 193, 199, 203, 208, 209, 215, 270, 273, 283, 286, 304, 310, 317, 322, 332, 334, 345, 358], "q = (1, 0, 0)": [43, 48, 52, 57, 59, 60, 60, 64, 67, 76, 77, 80, 94, 102, 108, 112, 121, 121, 127, 130, 147, 150, 170, 173, 173, 176, 176, 183, 186, 191, 193, 196, 196, 205, 206, 215, 273, 273, 285, 290, 310, 316, 322, 323, 330, 331, 341, 352], "q = (1, 0, 1/2)": [45, 45, 50, 50, 55, 55, 62, 62, 77, 77, 82, 82, 97, 97, 113, 113, 118, 118, 129, 129, 148, 148, 170, 170, 176, 176, 179, 179, 188, 188, 193, 193, 201, 201, 211, 211, 274, 274, 286, 286, 314, 314, 322, 322, 330, 330, 347, 347]}, "dispersion_cm-1": {"(ζ, 0, 0)": {"ζ = 0": [0, 0, 0, 39, 42, 49, 49, 64, 65, 67, 81, 94, 97, 105, 109, 119, 125, 125, 127, 127, 144, 146, 153, 156, 172, 174, 182, 183, 185, 189, 196, 198, 208, 209, 212, 213, 268, 273, 281, 286, 308, 313, 316, 318, 334, 336, 345, 356], "ζ = 1/2*": [32, 37, 44, 44, 50, 51, 63, 65, 68, 76, 77, 84, 98, 101, 108, 114, 120, 123, 127, 130, 148, 149, 159, 161, 172, 173, 179, 185, 187, 191, 194, 196, 204, 206, 209, 214, 270, 274, 282, 286, 312, 315, 320, 320, 332, 334, 343, 354], "ζ = 1": [43, 48, 52, 57, 59, 60, 60, 64, 67, 76, 77, 80, 94, 102, 108, 112, 121, 121, 127, 130, 147, 150, 170, 173, 173, 176, 176, 183, 186, 191, 193, 196, 196, 205, 206, 215, 273, 273, 285, 290, 310, 316, 322, 323, 330, 331, 341, 352]}, "(0, ζ, 0)": {"ζ = 0": [0, 0, 0, 39, 42, 49, 50, 64, 67, 70, 75, 97, 101, 103, 105, 119, 125, 125, 126, 127, 144, 146, 151, 157, 172, 174, 182, 183, 185, 186, 197, 198, 208, 209, 210, 214, 268, 273, 281, 286, 306, 312, 318, 330, 332, 334, 336, 348], "ζ = 1/2*": [27, 36, 38, 41, 54, 59, 62, 64, 65, 72, 78, 85, 92, 101, 111, 117, 117, 119, 128, 129, 148, 149, 160, 164, 171, 176, 181, 182, 185, 188, 194, 197, 203, 204, 211, 216, 270, 272, 281, 286, 309, 318, 321, 325, 333, 337, 337, 347], "ζ = 1": [43, 48, 52, 57, 59, 60, 60, 64, 67, 76, 77, 80, 94, 102, 108, 112, 121, 121, 127, 130, 147, 150, 170, 173, 173, 176, 176, 183, 186, 191, 193, 196, 196, 205, 206, 215, 273, 273, 285, 290, 310, 316, 322, 323, 330, 331, 341, 352]}, "(0, 0, ζ)": {"ζ = 0": [0, 0, 0, 39, 43, 49, 49, 64, 65, 67, 77, 94, 97, 105, 114, 119, 125, 125, 127, 127, 145, 146, 153, 156, 172, 174, 182, 183, 185, 186, 196, 200, 208, 209, 212, 213, 268, 273, 281, 286, 310, 313, 318, 325, 334, 336, 339, 345], "ζ = 1/4*": [11, 13, 27, 34, 36, 51, 54, 62, 66, 66, 77, 87, 99, 109, 110, 118, 125, 126, 127, 127, 145, 146, 153, 156, 173, 174, 182, 182, 185, 186, 197, 199, 208, 209, 212, 213, 269, 272, 282, 285, 310, 313, 320, 324, 334, 335, 341, 345], "ζ = 1/2": [20, 20, 29, 29, 48, 48, 58, 58, 67, 67, 78, 78, 104, 104, 114, 114, 126, 126, 127, 127, 146, 146, 154, 154, 174, 174, 181, 181, 186, 186, 198, 198, 208, 208, 212, 212, 270, 270, 283, 283, 312, 312, 322, 322, 335, 335, 343, 343]}}, "density_of_states": {"bin_width_cm-1": 20, "percent_of_modes": [0, 4, 10, 8, 5, 8, 6, 6, 7, 12, 8, 0, 0, 4, 4, 6, 7, 4]}, "mean_frequency_cm-1": 172, "mean_frequency_by_element_cm-1": {"Ba": 81, "Ru": 192, "Cl": 184}, "debye_temperature_of_the_mean_frequency_K": 330, "widest_gap_cm-1": 52, "branch_groups": [{"branches": 20, "range_cm-1": [0, 130], "kinetic_energy_percent": {"Cl": 59, "Ba": 28, "Ru": 12}}, {"branches": 16, "range_cm-1": [144, 216], "kinetic_energy_percent": {"Cl": 91}}, {"branches": 4, "range_cm-1": [268, 290], "kinetic_energy_percent": {"Cl": 99}}, {"branches": 8, "range_cm-1": [304, 358], "kinetic_energy_percent": {"Cl": 70, "Ru": 30}}], "zero_point_energy_meV_per_atom": 32.0, "vibrational_free_energy_meV_per_atom": {"50 K": 31, "100 K": 26, "200 K": 5, "298 K": -26, "600 K": -166, "1000 K": -410}, "vibrational_entropy_J_per_K_mol_atoms": {"50 K": 5.3, "100 K": 13.4, "200 K": 26.4, "298 K": 35.3, "600 K": 52.1, "1000 K": 64.7}, "isochoric_heat_capacity_J_per_K_mol_atoms": {"50 K": 8.1, "100 K": 15.5, "200 K": 21.4, "298 K": 23.2, "600 K": 24.5, "1000 K": 24.8}, "isochoric_specific_heat_at_298_K_J_per_g_K": 0.412, "mean_on_site_force_constant_N_per_m": {"Ba": 65, "Ru": 306, "Cl": 87}, "rms_displacement_along_one_axis_at_298_K_Å": {"Ba": 0.134, "Ru": 0.126, "Cl": 0.155}, "rms_displacement_along_one_axis_at_0_K_Å": {"Ba": 0.044, "Ru": 0.041, "Cl": 0.062}, "rms_displacement_by_axis_at_298_K_Å": {"Ba": {"a": 0.138, "b": 0.138, "c": 0.126}, "Ru": {"a": 0.127, "b": 0.13, "c": 0.121}, "Cl": {"a": 0.155, "b": 0.153, "c": 0.157}}}, "ground_state": {"method": "r²SCAN+rVV10", "program": "dft", "energy_above_hull_meV_per_atom": 0, "magnetic_order": "antiferromagnetic"}, "notes_on_the_results": {"notes": ["The zone's boundary is listed only where a wave doubles the cell. The softest mode there has 47% of its kinetic energy on Cl, 36% on Ba and 17% on Ru.", "The forces are those of its calculated antiferromagnetic order at 0 K.", "The remaining notes are on the crystal's structure and ground state.", "The ground state leaves out spin–orbit coupling, which is strong on Ru, and can change or remove the moments, and with them the order and any gap."]}, "run_times": {"this_property": ["r²SCAN+rVV10 single point, 118 runs (spin-polarised): from 70 s (32 atoms, 72 k-points) to 7.8 min (64 atoms, 36 k-points) on 16 vCPUs, summing to 7.2 h.", "PBEsol+U single point, 2 runs (32 atoms, 12 k-points, spin-polarised): 28 to 45 s each on 4 vCPUs (Intel Xeon).", "PBEsol+U single point (32 atoms, 54 k-points, spin-polarised): 29 s on 16 vCPUs (Intel Xeon).", "PBEsol+U search for the lowest filling of the orbitals (32 atoms, 6 k-points, spin-polarised, light settings): 4.8 min on 4 vCPUs (Intel Xeon).", "PBEsol+U relaxation (32 atoms, 12 k-points, spin-polarised, 7 steps): 37 s on 16 vCPUs (Intel Xeon).", "PBEsol+U single point with band energies, 2 runs (32 atoms, 54 k-points, spin-polarised): 39 s (bands at 5 k-points) and 2.4 min (bands at 58 k-points) on 16 vCPUs (Intel Xeon).", "PBEsol+U DFPT permittivity and Born charges with their ground state (32 atoms, 36 k-points, further k-points of its own for the field's response, spin-polarised): 4.2 min on 16 vCPUs (Intel Xeon).", "phonopy, phonon spectrum and thermal properties from given force constants (16 atoms): 3 s on 4 vCPUs (AMD EPYC).", "phonopy, phonon density of states from given force constants (16 atoms): 2 s on 4 vCPUs (AMD EPYC).", "phonopy, phonon dispersion from given force constants (16 atoms): 1 s on 4 vCPUs (AMD EPYC).", "Together these used 118 vCPU-hours."]}}